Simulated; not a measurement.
{"film": "amorphous Ga–Zn oxide (Ga:Zn = 1:2)", "defect": "one added H", "series": "Added H atoms in amorphous Ga–Zn oxide (Ga:Zn = 1:2), from site to site", "method": "Plane-wave PAW DFT in our DFT code, at the one k-point (¼, ¼, ¼) and at the film's own fixed lattice. r²SCAN found the structures, with the middle of a smooth cutoff at 330 eV in the searches and then at 540 eV. HSE06, DD-PBE0 and HISS are single points at those structures, at 510 eV. DD-PBE0 has 1/ε∞ = 0.302 of exact exchange, by the film's calculated ε∞, and HISS is a double range-separated hybrid. An even number of electrons was relaxed without spin, and then tested for a lower magnetic state in r²SCAN, but in the hybrids only at saddles with a narrow gap. \"HSE06, relaxed\" is no single point, but has each structure converged again in HSE06. At each charge DFT relaxed starting structures about the site, and for a full shell that stayed there a learned potential proposed more. The lowest form at the site was taken, which needn't be the lowest in the cell. Where hops were searched, it then settled, step by step, into any lower minimum that it reaches with its electrons kept, either over less than 0.2 eV or, if that minimum is no hop away, by a way no higher than its lowest hop. Values are for the settled form unless they say otherwise. H was searched throughout one sphere, of radius 3.5 Å about an O, so its forms lie at different places. At +1 it's a hydroxyl. At −1 it was searched as H⁻ on metal, and separately as a hydroxyl beside two electrons that metals trap within 4.2 Å of the H, and a level takes the lower of those in each method unless it says otherwise. That second search mostly began by drawing two metals together as the O between them made way. It had no learned potential, hops or settling, so how fast its form arises is unknown, and charge 0 wasn't started from it. A hop moves an O or H by over 1.5 Å to another site, or changes what an H is bonded to. It keeps any trapped electrons at every minimum and saddle on its way, and in r²SCAN has a barrier back of at least 0.15 eV. Its barrier is r²SCAN's highest saddle over the start, with no zero-point energy or correction for images. Where it has several, those within 0.1 eV of that one were tested too, and some lower ones, as where its prefactor is large. Its rate adds the waiting time over any of them that lengthens the wait by a quarter or more in some method. An untested one may still be the slowest. A rate is along that one way, and counts no time in any minimum but the start. A hop's end may fall further. A single hop may be undone, so these aren't the activation energies of diffusion. Climbing-image nudged elastic bands (NEBs) ran towards the likeliest neighbouring minima. A saddle was sought at each hump, and any that converged was relaxed down both sides, until saddles, or NEBs with no hump, joined the two ends, or a few rounds had run. The lowest hops found are given, with each sort of end in turn. Rates are from harmonic transition-state theory with quantum modes and no thermal expansion, times Skodje and Truhlar's tunnelling factor for a parabolic barrier. A prefactor is one saddle's rate divided by exp(−barrier/kT), so it includes the zero-point energy, which the barrier leaves out. Every method's rate has r²SCAN's prefactor, in which any other mode within 15 cm⁻¹ of zero counts as 15. The modes are the whole cell's, at the lower cutoff. Structures and charges are r²SCAN's. In, Ga and Zn count as bonded to O within 2.65, 2.35 and 2.5 Å, and to H within 2.45, 2.2 and 2.25. A bond to O is broken or made if it passes that by 0.15 Å on both sides. Coordinates are in Å from the O, the vacant site, the H or the middle of two H.", "film's_making": "The film is modelled by 7 cubic, periodic and stoichiometric cells of 156 atoms, with no surface and no hydrogen of their own. A learned potential cooled each from a melt, at 30 K/ps from 1,900 to 700 K, at no pressure. Most compositions were cooled more slowly, but those like this one then tend to crystallise. 1 more of this film's cells was dropped for beginning to crystallise. r²SCAN relaxed the cells to zero pressure, though a cube keeps a shear stress of about 1 GPa, and aged them: it put a vacancy (neutral, and +2) or a proton at each O, or a hydride beside each metal atom, relaxed, undid that and relaxed again, and kept any form that was over 0.04 eV lower with no O–O or metal–metal bond. A wider search can still find lower ones. A sputtered or ALD film isn't made so, and its structure may differ.", "known_errors": "At 34 sites r²SCAN's search was repeated with twice the effort and another seed. Of their 50 lowest barriers, 37 stayed within 0.05 eV. The rest moved by a median of 24%, and three several-fold, mostly as the defect began in another form. At the full cutoff and with opposite finite differences, 12 hops' r²SCAN prefactors moved by 0.08 of a decade (root mean square; 20%), but the harmonic approximation itself wasn't tested. Converged again in cells eight times as large, in r²SCAN at the lower cutoff, 61 barriers moved by 0.10 eV (root mean square; 12% of their mean), and most where the defect rearranges the film widely. Nine more had saddles whose filled level lay over r²SCAN's conduction edge or within 0.3 eV of it, and at least four of those ionised. Even with their electrons kept at the defect, the nine fell by 25% on average (17% in HSE06 at those structures), and two by over 75%. At the same structures, 31 r²SCAN barriers differed in VASP by 0.05 eV (root mean square; 6%). Against the RPA at the same structures, 36 barriers of defects with H were on average 12% lower in r²SCAN, and 7 to 8% in HSE06 and DD-PBE0, while HISS's scattered by 12%. For 24 of bare vacancies, the root mean square difference was 5% in HSE06 and DD-PBE0, 10% in r²SCAN and 14% in HISS. ", "lab_check": "We found no measurement of single hops in a film, or of H⁻'s, so only H⁺'s long-range diffusion was tested. For H⁺ in crystalline In₂O₃, HSE06's diffusivity at 450 °C was 6 times the measured one, within our bar of 30 times, but its activation energy was 44% (0.21 eV) too high, which misses our bar of 25%. In amorphous InGaZnO₄, HSE06's diffusivity (a geometric mean of eight cells) was off from four measured ones by a factor of 12 (from the logarithms' root mean square), within the bar of 30, being about 12 times too low at 100 °C and 19 times too high at 400. Its activation energy was 54% (0.44 eV) over the slope through those four, which misses the bar of 25%, and the other methods' were 46 to 68% over. The search was widened after the first comparison, in which HSE06 had a factor of 14 and 61%. The four are from one study, by way of a later paper's figure, of films rich in H whose ratio we took to be 1:1:1, and don't lie on one line: deuterium's slope up to 200 °C is 0.89 eV, and H's from 300 °C is 1.29. In crystalline ZnO, where we set no bar as measured slopes disagree, HSE06's diffusivity at 300 °C was about 85 times two measured ones, which traps may lower. Models of films' anneals and transistors' drift that were built on like calculations have missed their tests against measurements.", "cell": {"atoms": "Ga24 Zn48 O84", "side_Å": 12.56, "film's_density_g/cm³": 5.14}, "site": "cell 4, site 120, an O that was chosen at random, apart from its cell's others", "charges": [{"charge": "+1", "start": {"hydrogen_is": "a hydroxyl", "hydrogen": [{"nearest_O_Å": 0.981, "next_O_Å": 1.87, "between_those_O_Å": 2.81, "nearest_O's_metals": "Zn at 2.00 Å (4 O), Zn at 2.05 Å (4 O), Zn at 2.34 Å (5 O)", "Bader_charge_e": 0.6}]}, "search": "17 relaxations at neighbouring places, 31 NEBs and 39 saddles", "hops": [{"hop": "the proton moves to another O", "saddles_on_the_way": 1, "H_moves_Å": [1.21], "film's_change": {"furthest_move": "Zn by 1.01 Å", "move_over_0.5_Å": "1 Zn and 4 O", "bonds_broken": "1 Ga–O and 3 Zn–O", "bonds_made": "1 Ga–O and 2 Zn–O"}, "saddle": {"its_unstable_mode_moves_most": "H", "hydrogen": [{"nearest_O_Å": 1.196, "next_O_Å": 1.24, "between_those_O_Å": 2.39, "nearest_O's_metals": "Ga at 1.94 Å (4 O), Zn at 2.10 Å (4 O), Zn at 2.13 Å (4 O), Zn at 2.41 Å (5 O)", "Bader_charge_e": 0.61}], "atoms_within_3.5_Å_of_the_moving_H_xyz": "H 0.00 0.00 0.00; O -0.77 -0.92 0.06; O 0.77 0.89 0.40; Zn -0.28 0.27 2.11; Ga 0.51 -2.28 0.59; Ga 0.62 2.29 -0.81; Zn 2.59 -0.03 0.14; Zn -2.59 0.17 0.21; O -0.62 1.69 -2.10; Zn -1.22 -1.92 -1.73; O 1.98 -1.52 1.40; O 2.43 -1.13 -1.43; O -2.11 0.94 1.98; O 0.22 -3.20 -0.99", "imaginary_wavenumber_cm⁻¹": 704}, "end": {"hydrogen_is": "a hydroxyl", "hydrogen": [{"nearest_O_Å": 0.996, "next_O_Å": 1.68, "between_those_O_Å": 2.58, "nearest_O's_metals": "Ga at 1.87 Å (4 O), Zn at 2.08 Å (4 O), Zn at 2.35 Å (5 O)", "Bader_charge_e": 0.62}]}, "end_over_the_start_eV": {"r²SCAN": 0.43, "HSE06": 0.46, "DD-PBE0": 0.48, "HISS": 0.49, "HSE06, relaxed": 0.46}, "barrier_eV": {"r²SCAN": 0.59, "HSE06": 0.64, "DD-PBE0": 0.69, "HISS": 0.77, "HSE06, relaxed": 0.64}, "barrier's_range_across_methods": {"eV": 0.18, "percent_of_their_mean": 27}, "zero-point_change_eV": -0.16, "rates": {"100 °C": {"prefactor_THz": 3300.0, "log10_of_the_rate_per_second": {"r²SCAN": 7.5, "HSE06": 6.9, "DD-PBE0": 6.2, "HISS": 5.1, "HSE06, relaxed": 6.9}, "range_in_decades": 2.5, "H's_rate_over_D's": 3.0}, "250 °C": {"prefactor_THz": 1100.0, "log10_of_the_rate_per_second": {"r²SCAN": 9.3, "HSE06": 8.9, "DD-PBE0": 8.4, "HISS": 7.6, "HSE06, relaxed": 8.9}, "range_in_decades": 1.8, "H's_rate_over_D's": 2.3}, "400 °C": {"prefactor_THz": 600.0, "log10_of_the_rate_per_second": {"r²SCAN": 10.3, "HSE06": 10.0, "DD-PBE0": 9.6, "HISS": 9.0, "HSE06, relaxed": 10.0}, "range_in_decades": 1.4, "H's_rate_over_D's": 2.0}}}, {"hop": "the proton moves to another O", "saddles_on_the_way": 2, "at_the_highest": "H turns on its O", "H_moves_Å": [2.85], "film's_change": {"furthest_move": "Zn by 0.74 Å", "move_over_0.5_Å": "3 Zn and 3 O", "bonds_broken": "1 Ga–O and 2 Zn–O", "bonds_made": "1 Ga–O and 2 Zn–O"}, "saddle": {"its_unstable_mode_moves_most": "H", "hydrogen": [{"nearest_O_Å": 0.96, "next_O_Å": 2.33, "between_those_O_Å": 3.15, "nearest_O's_metals": "Ga at 1.97 Å (5 O), Zn at 1.98 Å (4 O), Zn at 2.48 Å (5 O)", "Bader_charge_e": 0.54}], "atoms_within_3.5_Å_of_the_moving_H_xyz": "H 0.00 0.00 0.00; O 0.60 -0.71 -0.25; Zn 1.01 0.54 1.87; Zn -2.06 0.87 0.34; O -0.91 1.14 1.82; Zn 0.08 -1.78 -1.82; Ga 1.60 -2.06 0.78; O 2.26 1.50 0.71; O -2.51 -0.99 0.97; O 0.65 1.86 -2.12; O 0.87 -1.40 2.49; O -2.51 1.17 -1.42; Ga 1.90 2.44 -0.86; Zn -1.84 -0.47 2.65; O -1.69 -2.60 -1.47; O 1.47 -2.99 -0.87; Zn -1.16 2.55 -2.04", "imaginary_wavenumber_cm⁻¹": 434}, "end": {"hydrogen_is": "a hydroxyl", "hydrogen": [{"nearest_O_Å": 1.011, "next_O_Å": 1.59, "between_those_O_Å": 2.52, "nearest_O's_metals": "Ga at 1.86 Å (4 O), Zn at 1.94 Å (4 O), Zn at 2.27 Å (4 O)", "Bader_charge_e": 0.61}]}, "end_over_the_start_eV": {"r²SCAN": 0.57, "HSE06": 0.6, "DD-PBE0": 0.63, "HISS": 0.75, "HSE06, relaxed": 0.6}, "barrier_eV": {"r²SCAN": 1.01, "HSE06": 1.11, "DD-PBE0": 1.13, "HISS": 1.18, "HSE06, relaxed": 1.11}, "barrier's_range_across_methods": {"eV": 0.16, "percent_of_their_mean": 15}, "zero-point_change_eV": -0.06, "rates": {"100 °C": {"prefactor_THz": 79.0, "log10_of_the_rate_per_second": {"r²SCAN": 0.2, "HSE06": -1.0, "DD-PBE0": -1.3, "HISS": -2.0, "HSE06, relaxed": -1.1}, "range_in_decades": 2.2, "H's_rate_over_D's": 1.6}, "250 °C": {"prefactor_THz": 66.0, "log10_of_the_rate_per_second": {"r²SCAN": 4.0, "HSE06": 3.2, "DD-PBE0": 2.9, "HISS": 2.5, "HSE06, relaxed": 3.2}, "range_in_decades": 1.6, "H's_rate_over_D's": 1.4}, "400 °C": {"prefactor_THz": 62.0, "log10_of_the_rate_per_second": {"r²SCAN": 6.2, "HSE06": 5.5, "DD-PBE0": 5.3, "HISS": 5.0, "HSE06, relaxed": 5.5}, "range_in_decades": 1.2, "H's_rate_over_D's": 1.4}}}, {"hop": "the proton moves to another O", "saddles_on_the_way": 3, "at_the_highest": "a rearrangement on the way", "H_moves_Å": [3.21], "film's_change": {"furthest_move": "Zn by 1.38 Å", "move_over_0.5_Å": "1 Zn", "bonds_broken": "1 Zn–O", "bonds_made": "1 Ga–O and 1 Zn–O"}, "saddle": {"its_unstable_mode_moves_most": "Zn", "hydrogen": [{"nearest_O_Å": 0.992, "next_O_Å": 1.8, "between_those_O_Å": 2.74, "nearest_O's_metals": "Zn at 2.07 Å (4 O), Zn at 2.08 Å (3 O), Ga at 2.14 Å (5 O)", "Bader_charge_e": 0.59}], "atoms_within_3.5_Å_of_the_moving_H_xyz": "H 0.00 0.00 0.00; O 0.65 0.73 0.17; O -1.14 -0.99 -0.97; Zn 1.30 -0.01 -1.66; Zn -0.95 2.02 0.40; Ga -1.96 -1.12 0.67; Ga 2.13 -0.48 1.14; O -2.08 0.58 1.32; O 2.18 -1.30 -0.54; O -0.63 -2.01 1.62; O 1.43 0.18 2.83; Zn 1.11 -3.05 0.40; O 0.58 0.53 -3.22; Zn 1.43 2.11 2.18; Ga -1.40 -2.61 -1.80", "imaginary_wavenumber_cm⁻¹": 78}, "end": {"hydrogen_is": "a hydroxyl", "hydrogen": [{"nearest_O_Å": 0.993, "next_O_Å": 1.82, "between_those_O_Å": 2.8, "nearest_O's_metals": "Ga at 1.90 Å (4 O), Ga at 1.90 Å (4 O)", "Bader_charge_e": 0.64}]}, "end_over_the_start_eV": {"r²SCAN": 0.01, "HSE06": 0.06, "DD-PBE0": 0.09, "HISS": 0.2, "HSE06, relaxed": 0.06}, "barrier_eV": {"r²SCAN": 1.04, "HSE06": 1.09, "DD-PBE0": 1.13, "HISS": 1.22, "HSE06, relaxed": 1.1}, "barrier's_range_across_methods": {"eV": 0.17, "percent_of_their_mean": 16}, "zero-point_change_eV": -0.04, "other_saddles_that_slow_it": [{"over_r²SCAN's_highest_eV": {"r²SCAN": -0.03, "HSE06": 0.01, "DD-PBE0": 0.0, "HISS": -0.04}, "imaginary_wavenumber_cm⁻¹": 434, "zero-point_change_eV": -0.06, "prefactor_THz": {"100 °C": 79.0, "250 °C": 66.0, "400 °C": 62.0}}], "rates": {"100 °C": {"prefactor_THz": 81.0, "log10_of_the_rate_per_second": {"r²SCAN": -0.3, "HSE06": -1.2, "DD-PBE0": -1.6, "HISS": -2.7, "HSE06, relaxed": -1.3}, "range_in_decades": 2.3, "H's_rate_over_D's": 1.2}, "250 °C": {"prefactor_THz": 67.0, "log10_of_the_rate_per_second": {"r²SCAN": 3.6, "HSE06": 2.9, "DD-PBE0": 2.7, "HISS": 1.9, "HSE06, relaxed": 2.9}, "range_in_decades": 1.6, "H's_rate_over_D's": 1.2}, "400 °C": {"prefactor_THz": 62.0, "log10_of_the_rate_per_second": {"r²SCAN": 5.8, "HSE06": 5.3, "DD-PBE0": 5.1, "HISS": 4.5, "HSE06, relaxed": 5.2}, "range_in_decades": 1.3, "H's_rate_over_D's": 1.2}}, "notes": ["Its rates, and H's over D's (in r²SCAN), count the other saddle given too, while the barrier and the prefactor beside them are those of r²SCAN's highest alone. A height over it is from single points at both saddles, as the search left them, with spin tested only at a narrow gap. Relaxed HSE06 takes HSE06's."]}]}, {"charge": "−1", "start": {"hydrogen_is": "H on metal", "hydrogen": [{"nearest_O_Å": 2.591, "its_metals": "Zn at 1.61 Å (3 O), Zn at 1.68 Å (3 O)", "Bader_charge_e": -0.4}]}, "search": "22 relaxations at neighbouring places, 12 NEBs and 19 saddles", "hops": [{"hop": "from H on metal to a hydroxyl", "saddles_on_the_way": 1, "H_moves_Å": [1.88], "film's_change": {"furthest_move": "Zn by 0.29 Å"}, "saddle": {"its_unstable_mode_moves_most": "H", "hydrogen": [{"nearest_O_Å": 1.344, "next_O_Å": 2.61, "between_those_O_Å": 2.95, "nearest_O's_metals": "Ga at 1.84 Å (4 O), Zn at 1.96 Å (4 O), Zn at 2.23 Å (5 O)", "its_metals": "Zn at 1.77 Å (3 O), Zn at 1.89 Å (3 O)", "Bader_charge_e": 0.05}], "atoms_within_3.5_Å_of_the_moving_H_xyz": "H 0.00 0.00 0.00; O 0.51 -0.35 1.19; Zn -1.27 1.18 -0.37; Zn -0.07 -0.48 -1.83; Zn 1.01 1.51 1.54; Ga 1.95 -1.28 0.52; O 1.48 -1.79 -1.19; O -2.53 -0.10 0.74; O -0.86 2.15 1.47; Ga -2.29 -1.78 0.07; O -1.70 -1.72 -1.67; Zn -1.81 0.69 2.34; O -1.00 -2.78 0.94; Zn 0.06 -2.11 2.48; O 2.29 2.43 0.39", "imaginary_wavenumber_cm⁻¹": 1170}, "end": {"hydrogen_is": "a hydroxyl", "hydrogen": [{"nearest_O_Å": 0.998, "next_O_Å": 2.5, "between_those_O_Å": 3.11, "nearest_O's_metals": "Ga at 1.88 Å (4 O), Zn at 2.02 Å (4 O), Zn at 2.29 Å (5 O)", "Bader_charge_e": 0.5}], "trapped_electrons": {"of_the_highest_filled_level": "Zn with 3 O has 20% (and gains 0.61 e), Zn with 3 O has 18% (and gains 0.44 e)", "closest_of_those_metals": "Zn–Zn at 2.46 Å, against 3.01 in the perfect film"}}, "end_over_the_start_eV": {"r²SCAN": 0.75, "HSE06": 0.76, "DD-PBE0": 0.84, "HISS": 0.99, "HSE06, relaxed": 0.76}, "barrier_eV": {"r²SCAN": 1.06, "HSE06": 1.14, "DD-PBE0": 1.22, "HISS": 1.38, "HSE06, relaxed": 1.14}, "barrier's_range_across_methods": {"eV": 0.32, "percent_of_their_mean": 27}, "zero-point_change_eV": -0.08, "rates": {"100 °C": {"prefactor_THz": 230.0, "log10_of_the_rate_per_second": {"r²SCAN": 0.1, "HSE06": -1.1, "DD-PBE0": -2.2, "HISS": -4.3, "HSE06, relaxed": -1.0}, "range_in_decades": 4.3, "H's_rate_over_D's": 3.3}, "250 °C": {"prefactor_THz": 89.0, "log10_of_the_rate_per_second": {"r²SCAN": 3.8, "HSE06": 2.9, "DD-PBE0": 2.2, "HISS": 0.7, "HSE06, relaxed": 3.0}, "range_in_decades": 3.1, "H's_rate_over_D's": 2.1}, "400 °C": {"prefactor_THz": 60.0, "log10_of_the_rate_per_second": {"r²SCAN": 5.9, "HSE06": 5.2, "DD-PBE0": 4.6, "HISS": 3.5, "HSE06, relaxed": 5.2}, "range_in_decades": 2.4, "H's_rate_over_D's": 1.8}}, "notes": ["At the end, in r²SCAN, the highest filled level lies over the conduction edge or within 0.3 eV of it, so in a larger cell the band may take its electrons."]}, {"hop": "H moves among the metals", "saddles_on_the_way": 1, "H_moves_Å": [2.1], "film's_change": {"furthest_move": "O by 1.22 Å", "move_over_0.5_Å": "3 O and 1 Zn", "bonds_broken": "1 Ga–O and 1 Zn–O", "bonds_made": "3 Zn–O"}, "saddle": {"its_unstable_mode_moves_most": "H", "hydrogen": [{"nearest_O_Å": 2.296, "its_metals": "Zn at 1.66 Å (3 O), Ga at 1.87 Å (4 O)", "Bader_charge_e": -0.43}], "atoms_within_3.5_Å_of_the_moving_H_xyz": "H 0.00 0.00 0.00; Zn -1.44 -0.59 0.60; Ga 1.39 1.18 -0.41; O 0.32 0.73 -2.15; O 2.09 0.39 1.18; Zn 0.77 -0.52 2.34; Zn -1.40 1.47 -1.59; O -1.11 0.16 2.43; O -2.74 0.23 -0.67; O -1.42 2.58 0.14; O 0.15 -2.30 1.86; O 1.61 2.94 0.43; Zn -0.12 -3.15 -1.46", "imaginary_wavenumber_cm⁻¹": 152}, "end": {"hydrogen_is": "H on metal", "hydrogen": [{"nearest_O_Å": 2.457, "its_metals": "Ga at 1.56 Å (3 O), Zn at 2.10 Å (4 O)", "Bader_charge_e": -0.41}]}, "end_over_the_start_eV": {"r²SCAN": 0.31, "HSE06": 0.33, "DD-PBE0": 0.33, "HISS": 0.35, "HSE06, relaxed": 0.33}, "barrier_eV": {"r²SCAN": 1.09, "HSE06": 1.14, "DD-PBE0": 1.19, "HISS": 1.31, "HSE06, relaxed": 1.15}, "barrier's_range_across_methods": {"eV": 0.23, "percent_of_their_mean": 19}, "zero-point_change_eV": -0.09, "rates": {"100 °C": {"prefactor_THz": 1000.0, "log10_of_the_rate_per_second": {"r²SCAN": 0.3, "HSE06": -0.5, "DD-PBE0": -1.1, "HISS": -2.7, "HSE06, relaxed": -0.5}, "range_in_decades": 3.0, "H's_rate_over_D's": 1.3}, "250 °C": {"prefactor_THz": 680.0, "log10_of_the_rate_per_second": {"r²SCAN": 4.4, "HSE06": 3.8, "DD-PBE0": 3.4, "HISS": 2.2, "HSE06, relaxed": 3.8}, "range_in_decades": 2.2, "H's_rate_over_D's": 1.2}, "400 °C": {"prefactor_THz": 570.0, "log10_of_the_rate_per_second": {"r²SCAN": 6.6, "HSE06": 6.2, "DD-PBE0": 5.9, "HISS": 4.9, "HSE06, relaxed": 6.2}, "range_in_decades": 1.7, "H's_rate_over_D's": 1.1}}}]}], "note_on_the_runs": "A run of rough relaxations has up to four, with the time of all and the steps of the longest.", "run_times": ["rough r²SCAN relaxations of a search, in our DFT code, 11 runs (157 atoms): 129 to 1,032 s each on 4 vCPUs (AMD EPYC, Intel Xeon).", "rough r²SCAN bands, with their saddles and descents, in our DFT code, 30 runs (157 atoms): 260 to 4,442 s each on 8 vCPUs (AMD EPYC, Intel Xeon).", "rough r²SCAN bands, with their saddles and descents, in our DFT code, 13 runs (157 atoms): 326 to 2,114 s each on 4 vCPUs (AMD EPYC, Intel Xeon).", "r²SCAN saddle search and single point, in our DFT code, 5 runs (157 atoms): 185 to 560 s each on 8 vCPUs (AMD EPYC, Intel Xeon).", "single points in HSE06, DD-PBE0, HISS, with the search for lower states, in our DFT code, 10 runs (157 atoms): 41 to 76 s each on one H100.", "HSE06 saddle search and single point, in our DFT code, 5 runs (157 atoms): 25 to 35 s each on one H100.", "r²SCAN relaxation and single point, in our DFT code, 5 runs (157 atoms): 129 to 133 s each on 8 vCPUs (AMD EPYC).", "HSE06 relaxation and single point, in our DFT code, 5 runs (157 atoms): 23 to 26 s each on one H100.", "the whole cell's rough r²SCAN force constants, by finite differences, in our DFT code, 8 runs (157 atoms): 155 to 211 s each on one H100.", "single points in r²SCAN, HSE06, DD-PBE0, HISS, with the search for lower states, in our DFT code, 3 runs (157 atoms): 40 to 73 s each on one H100."]}